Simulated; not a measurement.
{"formula": "ErFeO3", "space_group": "Pnma", "property": "magnetic ordering temperature, exchange couplings and magnons", "method": {"name": "r²SCAN linear response, with a classical Monte Carlo", "program": "Our DFT code and UppASD 6.0.2", "known_error": "On insulators it came within a fifth of the measured ordering temperature for 10 of 16 in our first test, but within a quarter for only 3 of 11 in a second, where it gave 0.5 to 5 times the measured one."}, "notes": ["The spins are turned slightly, with all the electrons free to relax, and the energy is mapped on E = −Σ J e·e over pairs of unit vectors, so a positive J favours parallel spins.", "The magnons are from linear spin-wave theory without anisotropy.", "The response is on a k-mesh of 96 points, with 212 empty bands and a smearing of 0.05 eV.", "The response leaves out the U with which the crystal was relaxed.", "The Curie–Weiss temperature is much rougher than an ordering temperature, and can have the wrong sign where couplings compete.", "A coupling's neighbours are the number of such pairs that an atom of its first site has, on average.", "With the same couplings, quantum spins S would have mean-field and Curie–Weiss temperatures (S + 1)/S times as large as these classical ones.", "For Cr, Mn, Fe and Ni, r²SCAN's couplings are about 1.1 to 1.7 times too strong (judging by Alaei et al., arXiv:2504.15764). Classical spins order too low, which partly hides that in the temperature.", "The remaining notes are on the crystal's structure and ground state.", "Er is calculated as trivalent, with its 4f electrons held in the core, so their moment and levels are left out. Its PAW file is pslibrary's, regenerated with an added f projector that was set by agreement with VASP.", "In our tests on oxides, the gap in r²SCAN with a U missed measured ones by 0.5 eV on average, and was about as often too wide as too narrow.", "r²SCAN+U can choose the wrong magnetic order, or give one to a crystal that really has none."], "values": {"neel_temperature_without_4f_moments_K": 610, "mean_field_temperature_without_4f_moments_K": 831, "curie_weiss_temperature_without_4f_moments_K": -777, "model_keeps_the_order": true, "magnon_bandwidth_meV": 95, "fastest_magnon_speed_km_per_s": 33, "mean_spins_with_what_they_induce_μB": {"Fe": 4.73}, "chief_couplings": [{"pair": "Fe–Fe", "distance_Å": 3.79, "neighbours": 2, "spins": "opposed", "J_meV": -30.8}, {"pair": "Fe–Fe", "distance_Å": 3.82, "neighbours": 4, "spins": "opposed", "J_meV": -36.0}, {"pair": "Fe–Fe", "distance_Å": 7.64, "neighbours": 4, "spins": "parallel", "J_meV": 1.3}]}, "structure": {"cell": {"a": 5.575, "b": 7.587, "c": 5.23}, "sites": [["Er", "4c", 0.0716, 0.25, 0.4789], ["Fe", "4a", 0, 0, 0], ["O", "4c", 0.4555, 0.25, 0.6194], ["O", "8d", 0.1941, 0.561, 0.6907]], "relaxed_in": "r²SCAN+U (U = 2.5 eV on Fe)", "starting_structure": "a measured one from the Crystallography Open Database"}, "measured": ["The measured magnetic order of its Er atoms is antiferromagnetic, G type for Fe and C type for Er, by neutron diffraction (quoted by O'Brien et al., arXiv:2109.04610, 2021). The calculation holds the 4f electrons of Er in the core, and so leaves out their moments.", "The measured magnetic order of its Fe atoms is antiferromagnetic, with the iron in a G-type pattern (quoted by Massa et al., arXiv:2303.02786, 2023).", "A real order can be non-collinear, or repeat over a longer distance than any of the few arrangements that are calculated."], "ground_state": {"method": "r²SCAN+U", "program": "our DFT code", "energy_above_hull_meV_per_atom": 0, "magnetic_order_without_4f_moments": "antiferromagnetic"}, "notes_on_the_results": {"notes": ["In this calculation it is an insulator. The 4f spins of Er are left out, since those electrons are held in the core. So these results are for the other spins alone. In the real crystal the 4f spins couple to those, which can change the order, its temperature and its magnons, most where the other spins' own couplings are weak.", "All of one atom's couplings add up to: Fe +215 meV. In such a sum each counts as positive where it favours this order. The model fades them out between 7 and 14 Å, and each sum is of the faded ones, though the chief couplings are given whole. In the model, parallel spins lie 208 meV per spin above this order, with the structure held.", "In the model this order is stable against every small turn, so no spiral, canting or other order lies lower."]}, "run_times": {"this_property": ["Our DFT code, r²SCAN single point (20 atoms, 72 k-points, spin-polarised, light settings): 8 s on 16 vCPUs (AMD EPYC).", "Our DFT code, r²SCAN single point with exchange couplings (20 atoms, 96 k-points, spin-polarised): 6.2 min on 16 vCPUs (AMD EPYC).", "UppASD, classical Heisenberg Monte Carlo temperature scan with the model's ground state and spin waves (4 spins and 412 couplings per cell, supercells of some thousands of spins): 23 s on 16 vCPUs (AMD EPYC).", "Together these used 1.8 vCPU-hours."]}}